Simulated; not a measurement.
{"formula": "ZnS", "space_group": "F-43m", "property": "relaxed structure and ground state", "method": {"name": "rev-vdW-DF2", "program": "VASP 6.6.1", "in_general": "The crystal is relaxed with density functional theory in VASP, a plane-wave PAW code, using rev-vdW-DF2, a nonlocal van der Waals functional, with spin. DFT starts from a learned potential's guess (PET-MAD or PET-OMat) where that lies near the starting structure, and from the starting structure too where the guess goes far. A few collinear magnetic orders are tried wherever a moment survives, and the relaxation keeps the starting symmetry unless such an order lowers it. All this is at 0 K, for perfectly ordered crystals, without zero-point energy, spin–orbit coupling or a Hubbard U. VASP gives the energies, forces and stresses, and our own optimiser moves the atoms and the cell, with the stress corrected for the finite cutoff."}, "values": {"volume_Å3_per_atom": 19.79, "density_g_per_cm3": 4.09, "formation_energy_eV_per_atom": -0.857, "band_gap_eV": 1.99, "least_direct_gap_eV": 1.99, "magnetic_order": "none"}, "structure": {"cell": {"a": 5.41}, "sites": [["Zn", "4a", 0, 0, 0], ["S", "4c", 0.25, 0.25, 0.25]], "relaxed_in": "rev-vdW-DF2", "starting_structure": "a measured one from the Crystallography Open Database", "before_relaxation": {"space_group": "F-43m", "cell": {"a": 5.409}, "sites": [["Zn", "4a", 0, 0, 0], ["S", "4c", 0.25, 0.25, 0.25]]}}, "measured": ["Measured at an unlisted temperature: a = 5.409 Å (Skinner, American Mineralogist 46, 1399, 1961; COD 9000107). The relaxed volume is 0.1% larger."], "notes_on_the_results": {"notes": ["Relaxed ZnS: space group F-43m, 2 atoms in the primitive cell, 19.79 Å³ per atom, 4.09 g/cm³", "Neighbours: Zn has 4 S at 2.34 Å [ZnS₄ tetrahedron]. S has 4 Zn at 2.34 Å. The shortest Zn–Zn distance is 3.83 Å.", "Formation energy: −0.857 eV per atom, from hcp Zn (space group P6_3/mmc) and orthorhombic S₈ (space group Fddd).", "Magnetism: no moments survive from a start with parallel spins.", "Band gap (rev-vdW-DF2): 1.99 eV, direct, at Γ."]}, "run_times": {"this_calculation": ["VASP, rev-vdW-DF2 single point, 2 runs (2 atoms): 8 s (8×8×8 k-mesh) and 14 s (5×5×5 k-mesh, spin-polarised, light settings) on 16 vCPUs.", "The learned potential PET-OMat, finite-difference Hessian to precondition DFT's relaxation (2 atoms): 7 s on 4 vCPUs (Intel Xeon).", "VASP, rev-vdW-DF2 relaxation (2 atoms, 5×5×5 k-mesh, 3 steps): 25 s on 16 vCPUs (Intel Xeon).", "VASP, rev-vdW-DF2 single point with band energies (2 atoms, 6×6×6 k-mesh, bands at 70 k-points): 16 s on 16 vCPUs (AMD EPYC).", "Together these used 17 vCPU-minutes."]}}